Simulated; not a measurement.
{"formula": "Cs2NaTi3F12", "space_group": "R-3m", "property": "band gap", "method": {"name": "HSE06, without phonons or spin–orbit coupling", "program": "dft", "known_error": "In our tests on 44 magnetic insulators of 3d metals, HSE06 missed the measured gap, mostly an edge of absorption, by 0.7 eV on average, and was usually too wide."}, "notes": ["Excitations within a partly filled d shell can absorb light far below this gap.", "Coordinates of k are in the reciprocal axes of the conventional cell.", "The remaining notes are on the crystal's structure and ground state.", "r²SCAN+U can choose the wrong magnetic order, or give one to a crystal that really has none.", "A U can give moments to a compound with one d electron that really has none, as it does the metal SrVO₃, and VO₂, whose ions really pair."], "caution": "The crystal's structure or ground state is in some doubt; see the notes after the results.", "values": {"band_gap_eV": 3.19, "gap_type": "direct", "valence_top_at": "zone-boundary point k = (0, 0, 1.5)", "conduction_bottom_at": "zone-boundary point k = (0, 0, 1.5)", "least_direct_gap_eV": 3.19, "sizes_of_the_largest_moments_within_atomic_spheres_μB": {"Ti": 0.7}}, "structure": {"cell": {"a": 7.615, "c": 18.236}, "sites": [["Cs", "6c", 0, 0, 0.3799], ["Na", "3a", 0, 0, 0], ["Ti", "9d", 0.5, 0, 0.5], ["F", "18h", 0.1317, 0.8683, 0.178], ["F", "18h", 0.1493, 0.8507, 0.9364]], "relaxed_in": "r²SCAN+U (U = 1.4 eV on Ti)", "starting_structure": "a calculated one from the Alexandria database"}, "ground_state": {"method": "r²SCAN+U", "program": "dft", "energy_above_hull_meV_per_atom": 0, "band_gap_eV": 1.92, "magnetic_order": "ferromagnetic", "kind_of_order_is_decided_in_this_method": false}, "notes_on_the_results": {"notes": ["Both edges belong to the majority spin.", "The remaining notes are on the crystal's structure and ground state.", "The magnetic order is undecided, since the lowest states are too close to rank with confidence."]}, "run_times": {"this_property": ["HSE06 single point with band energies (18 atoms, 3×3×3 k-mesh, bands at 3 k-points, spin-polarised): 66 s on 16 vCPUs (Intel Xeon)."]}}